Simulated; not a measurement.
{"formula": "Sc3MgAu2", "space_group": "Pmc2_1", "property": "optical response and colour of a metal", "method": {"name": "r²SCAN", "program": "dft", "known_error": "In our tests on 21 metals, its reflectance near 633 nm missed the measured one by 4 percentage points in the median, but by 19 to 28 in copper, TiN and AuAl₂, and in an earlier test by 38 in VN."}, "notes": ["The spectrum is that of independent particles, without local fields or spin–orbit coupling. The free electrons' damping isn't calculated, but taken as 0.1 eV. The transitions between bands are smeared by 0.1 eV, and their lifetimes, which would smooth peaks and dips, are left out.", "A reflectance is a flat surface's at normal incidence, and the colour is that of its mirror reflection in daylight. They and ε are means over polarisations. The film is free-standing and has that mean ε, and the sunlight is AM1.5G. The sphere is far smaller than the wavelength, and a value for a range is a mean over photon energy.", "r²SCAN puts the filled d bands of Au too high, so any transitions from them begin too low, in a true metal by some tenths of an eV.", "The lowest plasmon is taken as the first energy at which ε₁ rises through zero with an ε₂ under 2, or under 5 if that zero is sharp. The strongest peak of energy loss can lie far higher. Over 8 eV ε₁ often grazes zero, so the plasmon can be many eV wide, and another zero could have counted. Its energy hasn't been tested against measurement."], "structure": {"cell": {"a": 4.634, "b": 8.4, "c": 6.41}, "sites": [["Sc", "2a", 0, 0.0579, 0], ["Sc", "2a", 0, 0.3276, 0.3519], ["Sc", "2b", 0.5, 0.1812, 0.68], ["Mg", "2b", 0.5, 0.4413, 0.0447], ["Au", "2a", 0, 0.3483, 0.7744], ["Au", "2b", 0.5, 0.1414, 0.2601]], "relaxed_in": "r²SCAN", "starting_structure": "a calculated one from the Alexandria database"}, "values": {"unscreened_plasma_energy_of_free_electrons_eV": 2.36, "least_unscreened_plasma_energy_over_polarisations_eV": 1.83, "polarisation_of_plasmon_and_onset": "along a", "lowest_plasmon_eV": 12.37, "interband_onset_eV": null, "reflectance_percent": {"450 nm": 48, "550 nm": 45, "633 nm": 48, "650 nm": 49}, "permittivity_at_633_nm": {"ε1": -0.29, "ε2": 14}, "interband_ε2": {"0.5 eV": 66, "0.75 eV": 45, "1 eV": 34, "1.25 eV": 25, "1.5 eV": 21, "2 eV": 14, "3 eV": 12, "5 eV": 7.9}, "plasmonic_quality_−ε1/ε2_at_633_nm": 0.02, "colour_CIELAB": {"L*": 73, "a*": 3, "b*": -1, "C*": 3}, "sunlight_absorbed_by_an_opaque_piece_percent": 46, "daylight_through_a_10_nm_film_percent": 32, "width_of_hyperbolic_range_eV": 0.0, "absorption_of_a_small_sphere_in_water_um2_per_um3": {"400 to 700 nm": 19, "700 to 1350 nm": 6.5}, "mean_interband_ε2_from_800_to_2500_nm": 35}, "ground_state": {"method": "r²SCAN", "program": "dft", "energy_above_hull_meV_per_atom": 18, "magnetic_order": "none"}, "notes_on_the_results": {"notes": ["The free electrons' plasma energy is 2.36 eV (3.2 along a, 1.8 along b and 1.8 along c). The plasmon is given for light polarised along a, where the crystal conducts best. That polarisation's ε₁ first rises through zero at 2.03 eV, but with an ε₂ of 9.5 that is too damped to count as a plasmon. The lowest zero that is sharp, or has little loss, is the plasmon at 12.37 eV.", "Up to 8 eV, the mean ε₂ of the transitions between bands has a local peak of 8.1 at 5.2 eV. For light polarised along a, the ε₂ of the transitions between bands is already over 1 at 0.3 eV, the lowest energy that is looked at, so no onset is given. A clear window, in which it stays under 1 just above the plasmon, is looked for only where the plasmon lies under 5 eV.", "At 633 nm, by axis, ε is −1.1 + 10i along a, 0.77 + 15i along b and −0.49 + 18i along c. Depending on the polarisation, it reflects 45% along a, 48% along b and 52% along c, a contrast of 7 points.", "Between 0.5 and 5 eV, a small sphere of it in water absorbs with its most prominent peak at 3.96 eV, where its cross-section for each volume is 59 μm² per μm³ and ε is −1.2 + 5.7i for the polarisation that absorbs most. The sphere's plasmon needs ε₁ near −3.5 and a small ε₂.", "From 0.3 eV, the lowest energy that is looked at, to 1.53 eV, ε₁ is negative for one polarisation and positive for another, and that is the widest of several such stretches. But to count as hyperbolic it has to be larger in size than ε₂ in both, and no such range is 0.05 eV wide. Within that stretch it comes nearest at 0.31 eV, where ε is −60 + 108i along a, 41 + 96i along b and 31 + 56i along c."]}, "run_times": {"this_property": ["r²SCAN single point with independent-particle optics (12 atoms, 240 k-points, 120-point k-mesh for the optics, 184 bands, k·p interpolation between the k-points): 2.2 min on 4 vCPUs (AMD EPYC)."]}}